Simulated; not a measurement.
{"fragment": "AlCl3", "formula": "AlCl3", "covered_by": "acac*, 4 in the cell, or 2.4 a nm²", "abbreviations": {"acac": "acetylacetonate, C5H7O2"}, "face": "NiAl(110)", "about": "Part of a network of reactions for the thermal atomic layer deposition of NiAl on itself. The slab was cut from the crystal at rev-vdW-DF2's lattice (a = 2.881 Å), and is 6.2 Å thick, with its lowest 50% of atoms held and Al and Ni outermost. In rev-vdW-DF2 it had the lowest surface energy of 8 endings of 5 low-index faces that aren't polar, each in its smallest cell, at chemical potentials midway between those of the film's equilibria with its two neighbouring solids. In rev-vdW-DF2's tests of this slab with Cl, CO and an adatom, a finer k-mesh than the energies' moved an energy of adsorption by up to 0.02 eV (1.2%), a wider cell (where the site was the same) by 0.01 eV (1.1%), and more held layers by 0.04 eV (2.9%), where the percentages are of those energies' mean size.", "method": "Plane-wave PAW DFT in our DFT code. rev-vdW-DF2 made the structures and vibrations, from starts that learned potentials proposed, and r²SCAN+rVV10, optB88-vdW and RPBE are single points on those structures. optB88-vdW is close kin to rev-vdW-DF2, so their agreement shows little. RPBE has no dispersion, so it binds large fragments too weakly, to the slab and to each other. A star marks what is adsorbed. Energies are electronic, with no zero-point energy unless they say so. PET-MAD ran with D3 dispersion. The slab is Al56Ni56, with its lowest 56 atoms held, in a cell of 1.64 nm² by 25 Å, with a dipole correction. Its k-mesh is 2×2 shifted for structures and 3×3 for energies, which are extrapolated from a Gaussian smearing of 0.2 eV. Each energy had a search for lower electronic states. rev-vdW-DF2's also tested for a magnet, and the other methods have spin only where it found one. In a bond or a structure the slab's atoms are marked (s) and the layer's (l), and z is from the slab's highest atom under the layer alone. Atoms count as bonded within 1.22 times the sum of their covalent radii plus 0.1 Å, and hollows of different stacking aren't told apart. Wavenumbers are with the slab held still, so by the reduced mass the stretch of a bond to one of its atoms is too low, by up to about half where that atom is much the lighter. The layer is held still too, so the stretch of a heavy atom's bond to one of its light atoms can be several times too low. The layer's copies are spectators, and whatever the equation names is added to them. Every structure has that same count, which stay whole on the slab but are arranged anew, and its energy is taken against the layer alone, as its own search arranged it, which needn't be the lowest way. What is added can squeeze the spectators into the rest of a small cell, which can cost more than on a wide face at this coverage. Only a metal atom that is added, bare or in a complex, may bond to spectators, and not if one of its ligands is their like. Any other bond to one counts as another species, and so as another step. Whether such a layer would form, or last at a process's temperature, isn't tested here.", "the_layer_alone_in_rev-vdW-DF2": {"copies_by_their_bonds": {"O to 1 Al (×2)": 4}}, "known_errors": ["Against 9 binding energies of H, O and small molecules on Ru, Rh and Ir, derived from measurements, the mean absolute error was 0.33 eV (29% of the mean size) in rev-vdW-DF2, 0.49 (43%) in r²SCAN+rVV10, 0.33 (29%) in optB88-vdW and 0.29 (25%) in RPBE. In rev-vdW-DF2, all of them were too strong. RPBE's error is mostly that of NH₃ and two alkanes, which it binds too weakly or not at all. In rev-vdW-DF2, 7 differences between them of over 0.2 eV (0.61 on average) were 25% off, and 100% had the right sign. So rev-vdW-DF2 missed our pass mark (0.2 eV and 25%, with differences under 50% off and 85% right in sign). Trends between faces are barely tested. No measured case had a halogen, a precursor or a large ligand, or was on Mo or a compound.", "In all 26 whole reactions that were checked against tabulated enthalpies (of metal halides, carbonyls and RuO₄), all four methods put the way from the gaseous precursor to the film too far uphill, by a mean 1.6 to 1.9 eV a molecule (47% to 57% of the mean size). Their spread doesn't show this error, and how it's shared among the steps is unknown.", "That check is of clean faces. Among spectators only two values were checked, water's binding among O on Ru and CO's barrier to burning among O on Rh (with 0.44 of a layer, against the measured 0.5), and the mean absolute error was 0.18 eV (20% of the mean size) in rev-vdW-DF2, 0.33 (37%) in r²SCAN+rVV10, 0.18 (21%) in optB88-vdW and 0.27 (30%) in RPBE. These are too few for a pass.", "A lower arrangement may exist. A fragment that is no step's reactant has seldom had such a start.", "Of 161 random states and tops on covered faces, a search twice as long from another seed found one lower by over 0.1 eV for 29 (18%), by 1.12 eV at most, and only a higher one for 25. It found one for 1 of the 2 that had none.", "In 14 random cases with no spin in the narrower cells, VASP's r²SCAN+rVV10 gave the saddles' heights over their two ends within 0.008 eV of this program's on average (1.0% of their mean size), and 0.04 eV at worst."], "search": "The learned potential PET-MAD relaxed 56 starts, and then 48 changes to the lowest. The starts brought the free molecule down onto the layer or into a hole in it, or took its poses from the clean face, so a lower form may lie behind a barrier. Some were set aside, as it broke up (2 starts). Another learned potential relaxed the lowest again. DFT relaxed 6 of the proposed structures. The given state is from one that was taken from the path of a step.", "reaction": "AlCl3(g) → AlCl3*", "its_energy_eV": {"covered": {"rev-vdW-DF2": -1.74, "r²SCAN+rVV10": -1.92, "optB88-vdW": -1.9, "RPBE": -0.07, "range": "1.85 eV, 131% of their mean size (0.18 eV without RPBE)", "signs": "agree"}, "clean": {"rev-vdW-DF2": -1.69, "r²SCAN+rVV10": -1.83, "optB88-vdW": -1.73, "RPBE": -0.78}}, "rise_from_the_clean_face_eV": {"rev-vdW-DF2": -0.05, "r²SCAN+rVV10": -0.09, "optB88-vdW": -0.17, "RPBE": 0.71, "range": "0.88 eV, 345% of their mean size (0.12 eV without RPBE)", "signs": "differ, but only by RPBE's"}, "entrance": "PET-MAD pressed the molecule through the layer onto the slab and lifted it off in several ways, and DFT relaxed only the highest point of the lowest one or two, with the height of its centre held and springs that keep its bonds from stretching far, which can raise it. A point whose layer then moved by over 0.8 Å is passed over, so the easiest way in may be lower. It lay 6.4 Å from the slab, and at -0.37 eV against the free molecule in rev-vdW-DF2. So no clear barrier over the gas was seen, but the potential may hide one further in. The layer moved by up to 0.6 Å in that relaxation, so a point further in may lie higher.", "in_rev-vdW-DF2": {"bonded": "Al to 1 Al and 1 Ni; Cl to 1 Al", "bonded_on_the_clean_face": "Al to 2 Al and 1 Ni; Cl to 1 Al (×2)", "bonds_to_the_slab_Å": {"Al1–Ni(s)": [2.37], "Al1–Al(s)": [3.05], "Cl2–Al(s)": [2.43]}, "own_bonds_Å": {"Al1–Cl2": 2.35, "Al1–Cl3": 2.21, "Al1–Cl4": 2.18}, "bader_charge_e": -0.36, "bader_charges_e": {"Al1": 2.12, "Cl2": -0.85, "Cl3": -0.82, "Cl4": -0.81}, "work_function_eV": {"the_layer_alone": 3.18, "with_it": 3.68}, "wavenumbers_cm-1": "50 59 83 96 107 135 141 166 220 284 397 443", "to_the_nearest_spectators_Å": ["Cl4–H(l) 2.71", "Cl4–H(l) 2.77", "Al1–O(l) 3.01"], "structure_Å": "Al1 0.00 0.00 1.95; Cl2 2.20 -0.80 2.24; Cl3 -1.14 -1.70 2.77; Cl4 0.02 1.42 3.60; Al(s) -0.02 -2.06 -0.31; Ni(s) -0.01 0.43 -0.39; Al(s) 2.37 -0.38 -0.15; H(l) 2.51 2.26 2.95; H(l) 0.86 4.05 3.71; O(l) -2.67 1.37 1.72"}, "notes": ["Some of the clean face's values are from a cell of another width."], "run_times": ["a search for a fragment's layers with the learned potential PET-MAD (224 atoms): 5,037 s on 16 vCPUs (AMD EPYC).", "anneals by molecular dynamics, and relaxations with a learned potential, and not DFT (168 atoms): 86 s on one shared H100.", "relaxations with a learned potential, and not DFT, 2 runs (168 to 172 atoms): 3 to 5 s each on one shared H100.", "rev-vdW-DF2 relaxation of a slab in our DFT code, 10 runs (168 to 172 atoms): 334 to 724 s each on 16 vCPUs (AMD EPYC, Intel Xeon).", "rev-vdW-DF2 single point on a slab in our DFT code, with a search for lower electronic states, 6 runs (168 to 172 atoms): 97 to 1,353 s each on 16 vCPUs (AMD EPYC, Intel Xeon).", "a search for a fragment's poses with the learned potential PET-MAD (116 atoms): 1,309 s on 16 vCPUs (Intel Xeon).", "a search for a fragment's poses among spectators with the learned potential PET-MAD (172 atoms): 3,427 s on 16 vCPUs (Intel Xeon).", "r²SCAN+rVV10 single point on a slab in our DFT code, with a search for lower electronic states, 4 runs (168 to 172 atoms): 458 to 820 s each on 16 vCPUs (Intel Xeon).", "optB88-vdW single point on a slab in our DFT code, with a search for lower electronic states, 4 runs (168 to 172 atoms): 123 to 328 s each on 16 vCPUs (AMD EPYC, Intel Xeon).", "RPBE single point on a slab in our DFT code, with a search for lower electronic states, 4 runs (168 to 172 atoms): 62 to 179 s each on 16 vCPUs (AMD EPYC, Intel Xeon).", "rev-vdW-DF2 force constants of an adsorbate by finite differences in our DFT code (172 atoms): 576 s on 16 vCPUs (AMD EPYC).", "rev-vdW-DF2 relaxation with a molecule's height held in our DFT code, with the learned potential PET-MAD choosing the steps, 2 runs (172 atoms): 435 to 463 s each on 16 vCPUs (AMD EPYC, Intel Xeon).", "a run of our DFT code that needed more memory (172 atoms): 573 s on 16 vCPUs (Intel Xeon).", "rev-vdW-DF2 single point on a slab in our DFT code, with a search for lower electronic states (172 atoms): 489 s on 32 vCPUs (AMD EPYC)."]}